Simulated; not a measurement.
{"formula": "LiTi3Se6", "space_group": "P-3m1", "property": "plasma frequency and Fermi velocity", "method": {"name": "r²SCAN+rVV10", "program": "The DFT code and BoltzTraP2 26.3.1", "known_error": "In our tests on 28 metals, its plasma frequencies missed the measured ones by 13% in the median and were mostly too high, most of all in the magnets Fe and FeSn, at 1.7 and 2.6 times the measured."}, "notes": ["BoltzTraP2 interpolated the bands from 314 irreducible k-points. The sums over the Fermi surface are at 300 K, without spin–orbit coupling. The plasma frequency is Drude's, unscreened. All electrons are taken to have one mean free path λ, which isn't calculated. Correlations that make electrons heavier are left out.", "These are the figures of the magnetic order that is given, and can change much with that order.", "The remaining notes are on the crystal's structure and ground state.", "Without a U, r²SCAN+rVV10 can turn an insulating sulfide or selenide with moments into a metal, as r²SCAN did GaV₄S₈ in our tests, though most such metals had no gap in HSE06 either."], "caution": "The crystal's structure or ground state is in some doubt; see the notes after the results.", "structure": {"cell": {"a": 3.578, "c": 18.547}, "sites": [["Li", "1a", 0, 0, 0], ["Ti", "1b", 0, 0, 0.5], ["Ti", "2c", 0, 0, 0.1768], ["Se", "2d", "1/3", "2/3", 0.0911], ["Se", "2d", "1/3", "2/3", 0.4187], ["Se", "2d", "1/3", "2/3", 0.7439]], "relaxed_in": "r²SCAN+rVV10", "starting_structure": "a calculated one from the Materials Project"}, "values": {"plasma_frequency_eV": 2.0, "rms_fermi_velocity_1e5_m_per_s": 2.61, "resistivity_times_mean_free_path_1e-16_ohm_m2": 35.0, "lowest_plasma_frequency_eV": 0.4, "highest_plasma_frequency_eV": 2.43, "resistivity_times_mean_free_path_along_best_axis_1e-16_ohm_m2": 23.7, "resistivity_times_mean_free_path_along_worst_axis_1e-16_ohm_m2": 708, "spin_polarisation_of_current_percent": 66}, "ground_state": {"method": "r²SCAN+rVV10", "program": "dft", "energy_above_hull_meV_per_atom": 14, "magnetic_order": "ferromagnetic", "kind_of_order_is_decided_in_this_method": false}, "notes_on_the_results": {"notes": ["The plasma frequency is 2.43 eV in the ab plane and 0.40 along c, with a root mean square of 2.00.", "The resistivity times λ is 23.7 × 10⁻¹⁶ Ω m² in the ab plane and 708 along c, with a harmonic mean of 35.0.", "The mean plasma frequency is 1.82 eV for the majority spin and 0.82 eV for the minority spin, which add in squares. In these sums the two spins have 0.38 and 0.08 states per eV and atom, with root-mean-square velocities of 2.64 and 2.49 × 10⁵ m/s. With one relaxation time, the current's spin polarisation is 66%, in favour of the majority spin.", "The remaining notes are on the crystal's structure and ground state.", "The crystal's relaxation moved far from the starting structure.", "The crystal lies 14 meV per atom above another structure of this formula, one built by analogy with a form of MnTi₃Se₆, in space group R-3.", "The magnetic order is undecided, since the lowest states are too close to rank with confidence. DFT often gives a metal weak moments that the real one lacks, so this one's may not be real."]}, "run_times": {"this_property": ["r²SCAN+rVV10 single point with band energies, 5 runs (10 atoms, 450 k-points, spin-polarised): from 14 s (bands at 48 k-points) to 66 s (bands at 314 k-points) on 16 vCPUs (AMD EPYC), summing to 2.9 min.", "BoltzTraP2, band interpolation and Boltzmann transport, 3 runs (10 atoms): from 5 s (16 bands, 48 irreducible k-points) to 7 s (18 bands, 314 irreducible k-points) on 4 vCPUs (AMD EPYC), summing to 17 s.", "Together these used 47 vCPU-minutes."]}}